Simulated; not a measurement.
{"formula": "Zr2Pt2GaSb", "space_group": "I-42d", "property": "point defect", "of": {"defect": "Se on Sb's site"}, "method": {"name": "r²SCAN supercell at one k-point, searched from several starting structures in PBEsol, corrected for its size, and set against HSE06's band edges", "program": "VASP 6.6.1, with our DFT code for the band edges and the permittivity, and pydefect 0.10.1 for the correction"}, "notes": ["Charges from +1 to −1 were calculated, in a supercell of 60 atoms whose images lie 11.8 Å apart. There, at one mean-value k-point, away from Γ, VASP relaxed ten defect structures with PBEsol, and then, with r²SCAN, the best at each charge that the defect held. A relaxation stops, often at its first step in the second functional, once it is predicted to gain under 4 meV more in the first or 8 meV in the second, and that gain is counted. One that runs out of steps may have up to 50 meV left. The size correction (after Kumagai and Oba) uses a static permittivity of 20.", "Only the nearest neighbours are listed, so longer bonds may be left out.", "The remaining notes are on the crystal's structure and ground state.", "In an intermetallic compound, boride, carbide or silicide of a transition metal, the gap in r²SCAN can be too wide as well as too narrow.", "With spin–orbit coupling a gap in r²SCAN is usually too narrow, so it needn't be nearer the real one than the gap without."], "caution": "Some of these results are doubtful; see the notes after them.", "structure": {"cell": {"a": 6.292, "c": 12.567}, "sites": [["Zr", "8c", 0, 0, 0.2446], ["Pt", "8d", 0.2443, 0.25, 0.125], ["Ga", "4a", 0, 0, 0], ["Sb", "4b", 0, 0, 0.5]], "relaxed_in": "r²SCAN", "starting_structure": "a calculated one from the Open Quantum Materials Database"}, "values": {"host_band_gap_eV": 1.4, "stable_charges": [1, 0], "transition_levels": [{"charges": "+1/0", "above_valence_band_eV": 1.28, "below_conduction_band_eV": 0.12}], "formation_energy_with_fermi_level_at_valence_band_top_eV": {"+1": 0.6, "0": 1.89}, "formation_energy_with_fermi_level_in_mid_gap_eV": 1.3, "growth_for_these_energies": {"favours_the_defect": "most", "chemical_potentials_from_elements_at_0_K_eV": {"Se": -1.74, "Sb": -1.12}, "in_equilibrium_with": ["solid ZrSe from the Materials Project", "solid Pt₂ZrGa from our own calculations"]}, "unpaired_electrons": {"+1": 0, "0": 1}}, "ground_state": {"method": "r²SCAN", "program": "our DFT code", "energy_above_hull_meV_per_atom": 0, "magnetic_order": "none"}, "notes_on_the_results": {"notes": ["Aligned by the mean electrostatic potential, HSE06's valence-band top lies 0.19 eV below r²SCAN's, and its conduction-band bottom level with r²SCAN's, whose gap is 1.22 eV with the supercell's settings. These values leave out spin–orbit coupling, which narrows the ground state's gap by 0.13 eV. Unless it is said below, a deep level stays put while those edges move, so its depth changes by that edge's shift.", "At a charge of 0 the electron has a wide orbital made of the band's own states, so that electron's energy is counted from the conduction-band bottom, and moves with it from r²SCAN to HSE06.", "At a charge of +1, it has 4 Pt at 2.75 Å and 6 Zr at 3.13 to 3.21 Å, where Sb had 4 Pt at 2.74 Å and 6 Zr at 3.15 to 3.21 Å. At a charge of 0, with one unpaired electron and 54% of the atoms' spin on one Se and six Zr, it has 4 Pt at 2.74 Å and 6 Zr at 3.14 to 3.22 Å, where Sb had 4 Pt at 2.74 Å and 6 Zr at 3.15 to 3.21 Å.", "This method has missed carriers that trap themselves on low-spin Co in its oxides, so it may miss one on Pt here, and a level near a band edge may in truth be deeper. At a charge of −1 the extra electrons spread widely from each of the search's usual starting structures that settled in PBEsol, whose conduction band lies too low. So four distorted starting structures were relaxed again at a k-point where that band lies 0.15 eV higher. The lowest structure that kept those electrons localised gave no such state back at the usual k-point, with its atoms held. A DX centre isn't ruled out.", "With the Fermi level at the valence-band top, the formation energy is 3.42 eV at a charge of −1. By these runs that charge is never stable, and in a larger cell the defect may not keep it."], "on_the_method": {"known_error": "Twenty donors' levels were 0.15 eV from measured ones on average, but the seven deeper than 0.1 eV were 0.4 off and the worst 1.4; formation energies were 0.5 eV off for Schottky and Frenkel pairs, nearly all in halides, and a like calculation of neutral oxygen vacancies was 0.8 eV off."}}, "run_times": {"this_property": ["Our DFT code, r²SCAN single point (12 atoms, 36 k-points): 10 s on 4 vCPUs (AMD EPYC).", "Our DFT code, HSE06 single point with band energies (12 atoms, 75 k-points, bands at 2 k-points): 2.3 min on 16 vCPUs (AMD EPYC).", "Our DFT code, r²SCAN single point with band energies (12 atoms, 75 k-points, bands at 4 k-points): 13 s on 4 vCPUs (AMD EPYC).", "Our DFT code, r²SCAN DFPT Γ-point phonons, permittivity and Born charges with their ground state (12 atoms, 5×5×5 k-mesh, further k-points of its own for the field's response): 69 s on 16 vCPUs (AMD EPYC).", "pydefect, finite-size charge corrections, 11 runs: 2 to 3 s each on 4 vCPUs (AMD EPYC), summing to 27 s.", "Its runs, timed or not, include those on the perfect crystal, and any on an element, but not those behind its hull of competing phases."]}}